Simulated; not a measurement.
{"formula": "C14H8N2O8", "space_group": "P-1", "property": "refractive index and optical absorption", "method": {"name": "r²SCAN+rVV10 by independent particles, moved to HSE06's gap, without excitons, local fields, phonons or spin–orbit coupling", "program": "dft", "known_error": "In our tests on three crystals of molecules or rare-gas atoms the refractive index was 6 to 9% too high, partly because their relaxed cells are denser than the measured ones."}, "notes": ["Local fields, which are strong in a molecule or a molecular ion, would lower the index most along its bonds, and can halve the birefringence, though they hardly changed a carbonate's.", "The onsets rest on HSE06's gap, which is too narrow in such crystals, and leave out excitons, which lower a real edge and so take back much of that error, or reverse it. In our two tests, that gap lay 0.3 and 0.4 eV above the measured edge of absorption.", "Coordinates of k are in the reciprocal axes of the conventional cell.", "The remaining notes are on the crystal's structure and ground state.", "In a crystal of molecules, the gap in r²SCAN+rVV10 was typically 35 to 45% narrower than by G₀W₀ in our tests."], "values": {"refractive_index_at_long_wavelengths": 1.79, "electronic_permittivity": 3.22, "refractive_index_at_589_nm": 1.85, "refractive_index_at_589_nm_by_polarisation": {"at 52° from a": 1.54, "at 21° from c": 1.95, "at 39° from a": 2.02}, "birefringence_at_long_wavelengths": 0.417, "birefringence_at_589_nm": 0.476, "abbe_number": 18, "onset_of_direct_absorption_at_1_per_μm_eV": 3.7, "onset_above_band_gap_eV": 0.17, "onset_of_direct_absorption_at_10_per_μm_eV": 4.18, "direct_absorption_at_589_nm_per_μm": 0, "efficiency_of_an_ideal_solar_cell_0.5_μm_thick_by_direct_absorption_percent": 0.6}, "structure": {"cell": {"a": 5.089, "b": 5.082, "c": 12.203, "alpha": 90.08, "beta": 98.58, "gamma": 96.98}, "sites": [["C", "2i", 0.0185, 0.1015, 0.3982], ["C", "2i", 0.0792, 0.1665, 0.2853], ["C", "2i", 0.1523, 0.7882, 0.5414], ["C", "2i", 0.1649, 0.8974, 0.4378], ["C", "2i", 0.1913, 0.7929, 0.0816], ["C", "2i", 0.3231, 0.8287, 0.3511], ["C", "2i", 0.3698, 0.9912, 0.1612], ["H", "2i", 0.2112, 0.5232, 0.9734], ["H", "2i", 0.2676, 0.6309, 0.5727], ["H", "2i", 0.375, 0.1868, 0.1241], ["H", "2i", 0.4279, 0.0636, 0.8248], ["O", "2i", 0.0125, 0.6751, 0.7787], ["O", "2i", 0.0515, 0.2453, 0.9207], ["O", "2i", 0.3271, 0.6717, 0.0188], ["O", "2i", 0.4724, 0.6599, 0.3519], ["N", "2i", 0.2684, 1.0024, 0.2649]], "relaxed_in": "r²SCAN+rVV10", "starting_structure": "a measured one from the Crystallography Open Database"}, "ground_state": {"method": "r²SCAN+rVV10", "program": "dft", "energy_above_hull_meV_per_atom": 184, "magnetic_order": "none"}, "notes_on_the_results": {"notes": ["Every transition is moved up by 0.96 eV, which makes the least direct gap 3.57 eV, as in HSE06. The band gap in HSE06 is 3.53 eV, and without phonons nothing is absorbed between the two.", "The transition across r²SCAN+rVV10's least direct gap, at the zone-boundary point k = (0.5, −0.5, 0), is weak: its Kane energy 2|p|²/m is 0.03 eV, as a mean over polarisations. The first transition at that point whose mean Kane energy is 1 eV or more lies 1.28 eV higher.", "Some polarisation reaches 1 per μm at 3.59 eV, and at 3.85 eV all of them do, a spread of 0.26 eV. The first polarisation lies nearly perpendicular to the bc plane and the last at 15° from c, 83° apart. In between, the strongest absorption falls back to 1.0 per μm, at 3.68 eV.", "Up to 11 eV, the mean ε₂, smoothed by 0.1 eV, has peaks of 4.8 at 5.0 eV, 2.3 at 6.0 eV, 2.2 at 8.1 eV and 1.6 at 9.6 eV.", "The remaining notes are on the crystal's structure and ground state.", "Its volume ends 6% smaller than in the measured structure from which it began. The calculation leaves out thermal and zero-point expansion."]}, "run_times": {"this_property": ["HSE06 single point with band energies (32 atoms, 36 k-points, bands at 4 k-points): 29 s on 16 vCPUs (Intel Xeon).", "r²SCAN+rVV10 single point with independent-particle optics (32 atoms, 60 k-points, 30-point k-mesh for the optics, 138 bands, k·p interpolation between the k-points): 33 s on 16 vCPUs (Intel Xeon).", "r²SCAN+rVV10 single point with independent-particle optics (32 atoms, 60 k-points, 1 k-point for the optics, 45 empty bands): 13 s on 16 vCPUs (AMD EPYC).", "Together these used 20 vCPU-minutes."]}}